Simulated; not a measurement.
{"formula": "BaMgTe2", "space_group": "Pnma", "property": "point defect", "of": {"defect": "Ce on Ba's site"}, "method": {"name": "r²SCAN+rVV10 supercell at one k-point, searched from several starting structures in PBEsol, corrected for its size, and set against HSE06's band edges", "program": "VASP 6.6.1, with our DFT code for the band edges and the permittivity, and pydefect 0.10.1 for the correction", "known_error": "Levels of a 4f shell weren't checked against measurement, but in r²SCAN Eu's lay 1.1 and 2.9 eV nearer the valence band, in two crystals, than an empirical model of spectra puts them; formation energies were 0.5 eV off for Schottky and Frenkel pairs, nearly all in halides, and a like calculation of neutral oxygen vacancies was 0.8 eV off."}, "notes": ["Charges from +2 to −2 were calculated, in a supercell of 64 atoms whose images lie 12.2 Å apart. There, at one mean-value k-point, away from Γ, VASP relaxed 19 defect structures with PBEsol, and then, with r²SCAN+rVV10, the best at each charge that the defect held. A relaxation stops, often at its first step in the second functional, once it is predicted to gain under 4 meV more in the first or 8 meV in the second, and that gain is counted. One that runs out of steps may have up to 50 meV left. The size correction (after Kumagai and Oba) uses a static permittivity of 11 to 25 by axis.", "Only the nearest neighbours are listed, so longer bonds may be left out.", "The remaining notes are on the crystal's structure and ground state.", "The gap in r²SCAN+rVV10 is typically 20 to 30% too narrow, by our tests.", "With spin–orbit coupling a gap in r²SCAN+rVV10 is usually too narrow, so it needn't be nearer the real one than the gap without."], "caution": "Some of these results are doubtful; see the notes after them.", "values": {"stable_charges": null, "transition_levels": null, "formation_energy_with_fermi_level_at_valence_band_top_eV": null, "formation_energy_with_fermi_level_in_mid_gap_eV": null}, "structure": {"cell": {"a": 8.009, "b": 4.632, "c": 14.987}, "sites": [["Ba", "4c", 0.1248, 0.25, 0.1408], ["Mg", "4c", 0.4112, 0.25, 0.8927], ["Te", "4c", 0.1259, 0.25, 0.7535], ["Te", "4c", 0.2201, 0.25, 0.4765]], "relaxed_in": "r²SCAN+rVV10", "starting_structure": "a calculated one from the Alexandria database"}, "ground_state": {"method": "r²SCAN+rVV10", "program": "our DFT code", "energy_above_hull_meV_per_atom": 37, "magnetic_order": "none"}, "notes_on_the_results": {"notes": ["The band edges are HSE06's, by our DFT code, 1.9 eV apart. Aligned by the mean electrostatic potential, HSE06's valence-band top lies 0.27 eV below r²SCAN+rVV10's, and its conduction-band bottom 0.14 eV above r²SCAN+rVV10's, whose gap is 1.55 eV with the supercell's settings. These values leave out spin–orbit coupling, which narrows the ground state's gap by 0.12 eV. Unless it is said below, a deep level stays put while those edges move, so its depth changes by that edge's shift.", "The defect's levels aren't settled, since at a charge of +2, 0, −1 and −2 a run didn't finish or didn't settle.", "The study goes on without counting those runs of the defect, so none of the numbers below is settled. That leaves no calculated state at a charge of +2, −1 and −2, though one there may be stable. It may lie far lower, so any formation energy below may be far too high, and any charge beyond those that were calculated is a guess. As the Fermi level rises through the gap, the defect's charge goes from +1 to 0. (+1/0) isn't settled: at a charge of 0, a state that holds its electron may be missing. It isn't known whether the defect can turn negative.", "At a charge of +1, with one unpaired electron and 96% of the atoms' spin on one Ce, it has 7 Te at 3.26 to 3.55 Å, where Ba had 7 Te at 3.45 to 3.69 Å.", "Formation energy, not settled: −0.31 eV with the Fermi level in mid-gap (−1.29 eV at the valence-band top and 0.64 eV or less at the conduction-band bottom), under the conditions of growth that favour the defect most, with chemical potentials, counted from the elements at 0 K, of −1.33 eV for Ce and −2.19 eV for Ba, in equilibrium with elemental Mg, solid MgTe from the Materials Project, solid Ba₂MgTe₃ from Alexandria and solid Ce₃Te₄ from the Materials Project. Where the energy is below zero, the defect would form until it had moved the Fermi level. These energies put the crystal 37 meV per atom above its competing phases of other formulas, so it is taken as level with them, which narrows the chemical potentials' range or fixes them.", "At a charge of +2, 0, −1 and −2 at least one starting structure didn't settle, or rearranged the whole cell, and is left out. Where Ce has a partly filled d or f shell, its levels are less sure, since r²SCAN misplaces such a shell. Spin–orbit coupling is left out, though it is strong in the f shell of Ce.", "These further numbers aren't settled. By r²SCAN+rVV10's own states, at +1 and 0, (+1/0) lies 0.00 eV inside the conduction band."]}, "run_times": {"this_property": ["Our DFT code, r²SCAN single point, 2 runs (16 atoms): 25 s (24 k-points) and 34 s (72 k-points) on 4 vCPUs (Intel Xeon).", "Our DFT code, r²SCAN single point with band energies (16 atoms, 24 k-points, bands at 86 k-points): 40 s on 4 vCPUs (Intel Xeon 6975P-C).", "Our DFT code, r²SCAN single point with band energies (16 atoms, 24 k-points, bands at 7 k-points): 5 s on 16 vCPUs (AMD EPYC).", "Our DFT code, HSE06 single point (16 atoms, 30 k-points): 90 s on 32 vCPUs (AMD EPYC).", "Our DFT code, r²SCAN single point with band energies (16 atoms, 32 k-points, bands at 4 k-points): 21 s on 4 vCPUs (AMD EPYC).", "Our DFT code, r²SCAN DFPT Γ-point phonons, permittivity and Born charges with their ground state (16 atoms, 30 k-points, further k-points of its own for the field's response): 86 s on 16 vCPUs (AMD EPYC).", "pydefect, finite-size charge corrections, 5 runs: 2 to 3 s each on 4 vCPUs, summing to 12 s.", "Its runs, timed or not, include those on the perfect crystal, and any on an element, but not those behind its hull of competing phases."]}}